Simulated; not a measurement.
{"formula": "Mg8Cu2In", "space_group": "C2/m", "property": "relaxed structure and formation energy", "method": {"name": "r²SCAN", "program": "dft", "known_error": "On alloys and other crystals with few anions or none in our tests, it missed measured formation enthalpies by 0.05 eV per atom and volumes by 1.5% on average. Its competing phases and elements may have used any of our builds. Put on one zero, their energies agreed within 0.13 meV per atom in nine of ten, but about one magnetic run in fifty ended in another state."}, "notes": ["A learned potential took the relaxation's first steps, and DFT finished it. No distortion of lower symmetry was looked for, except any that an order of spins or orbitals brings, so the crystal may be unstable against one.", "The hull is built from a list of measured and predicted phases of these elements, in the same method. Most of those were relaxed by a learned potential and then loosely by DFT, which in a few left the potential's cell as it was.", "In our tests the cohesive energies of 22 transition metals missed by 0.4 eV per atom on average, and a compound carries its elements' errors in proportion.", "The states at the Fermi level are averaged over about 0.1 eV.", "A label such as Mg1 counts that element's sites, in the structure's order.", "The formation energy is relative to hcp Mg, fcc Cu and tetragonal In.", "Our list of phases has no other structure of this formula, so none was compared."], "structure": {"cell": {"a": 7.971, "b": 12.081, "c": 4.924, "beta": 105.62}, "sites": [["Mg", "4g", 0, 0.2481, 0], ["Mg", "4i", 0.3913, 0, 0.2018], ["Mg", "8j", 0.1976, 0.1296, 0.5838], ["Cu", "4h", 0, 0.3128, 0.5], ["In", "2a", 0, 0, 0]], "relaxed_in": "r²SCAN", "before_relaxation": {"source": "a calculated one from the Alexandria database", "space_group": "C2/m", "cell": {"a": 8.016, "b": 12.126, "c": 4.982, "beta": 105}, "sites": [["Mg", "4g", 0, 0.2493, 0], ["Mg", "4i", 0.3899, 0, 0.2023], ["Mg", "8j", 0.1972, 0.1294, 0.584], ["Cu", "4h", 0, 0.3132, 0.5], ["In", "2a", 0, 0, 0]]}}, "values": {"formation_energy_eV_per_atom": -0.019, "energy_above_hull_meV_per_atom": 73, "cohesive_energy_eV_per_atom": 2.19, "band_gap_eV": 0.0, "states_at_fermi_level_per_eV_per_atom": 0.38, "unenhanced_sommerfeld_coefficient_mJ_per_K2_per_mol_of_atoms": 0.9, "density_g_per_cm3": 3.17, "volume_Å3_per_atom": 20.76, "magnetic_order": "none", "dimensions_of_bonding": 3, "is_polar": false, "nearest_neighbours_Å": {"Mg–Cu": 2.58, "Mg–In": 3.0}, "neighbours": {"Mg1": "2 Cu at 2.58 Å (145° apart), 1 In at 3.00 Å and 8 Mg at 3.09 to 3.39 Å", "Mg2": "2 Cu at 2.71 Å, 8 Mg at 2.97 to 3.40 Å and 1 In at 3.01 Å", "Mg3": "2 Cu at 2.65 and 2.68 Å (106° apart), 8 Mg at 3.03 to 3.40 Å and 2 In at 3.28 and 3.30 Å", "Cu": "8 Mg at 2.58 to 2.71 Å [square antiprism]", "In": "12 Mg at 3.00 to 3.30 Å [cuboctahedron]"}, "lowest_mixture_of_other_formulas": [{"formula": "Mg2Cu", "space_group": "Fddd", "share_of_atoms": 0.545, "formation_energy_eV_per_atom": -0.095, "structure_is_from": "the Materials Project"}, {"formula": "Mg3In", "space_group": "Pm-3m", "share_of_atoms": 0.364, "formation_energy_eV_per_atom": -0.111, "structure_is_from": "the Materials Project"}, {"formula": "Mg", "share_of_atoms": 0.091}], "energy_above_that_mixture_meV_per_atom": 73}, "notes_on_the_results": {"notes": ["No moments survive from a start with parallel spins."]}, "run_times": {"relaxation_and_ground_state": ["The learned potential PET-MAD, first guess at the structure, which DFT may not use (11 atoms): 21 s on 4 vCPUs (AMD EPYC).", "r²SCAN single point, 2 runs (11 atoms): 15 s (160 k-points, light settings) and 19 s (45 k-points, spin-polarised) on 4 vCPUs (AMD EPYC).", "r²SCAN single point, 2 runs (11 atoms): 11 s (160 k-points, spin-polarised, light settings) and 12 s (384 k-points) on 16 vCPUs.", "r²SCAN relaxation, 2 runs (11 atoms): 13 s (175 k-points, 7 steps) and 21 s (384 k-points, 4 steps) on 16 vCPUs.", "r²SCAN single point with band energies (11 atoms, 200 k-points, bands at 305 k-points): 11 s on 16 vCPUs (AMD EPYC).", "Together these used 22 vCPU-minutes."]}}